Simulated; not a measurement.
{"formula": "AgAu2Cd4", "space_group": "R-3m", "property": "Mössbauer parameters", "of": {"nucleus": "197Au"}, "method": {"name": "r²SCAN", "program": "dft", "known_error": "Those of linear gold(I) were 11 to 38% too small, and those of square-planar gold(III) up to 1.9 mm/s off, most of all where the measured one is near zero."}, "notes": ["Spin–orbit coupling is left out, which can move the gradients at and beside Au. In our tests it moved some heavy elements' by next to nothing, and Bi's in Bi₂Se₃ by over half.", "The line was fitted to shifts from −1.47 to +2.45 mm/s, so one outside that range may be further off."], "values": {"sites": {"Au": {"isomer_shift_mm_per_s": null, "quadrupole_splitting_mm_per_s": 0.07, "Vzz_1e21_V_per_m2": 0.69, "asymmetry": 0, "Vzz_axis": "along c (towards a neighbouring Cd)"}}}, "structure": {"cell": {"a": 4.688, "c": 22.528}, "sites": [["Ag", "3a", 0, 0, 0], ["Au", "6c", 0, 0, 0.2518], ["Cd", "6c", 0, 0, 0.1286], ["Cd", "6c", 0, 0, 0.3817]], "relaxed_in": "r²SCAN", "starting_structure": "a calculated one from the Alexandria database"}, "ground_state": {"method": "r²SCAN", "program": "dft", "energy_above_hull_meV_per_atom": 0, "magnetic_order": "none"}, "notes_on_the_results": {"notes": ["The parameters are for atoms at rest. Velocities are for the γ ray of 77.3 keV. The splitting has the sign of eQVzz, for the ground level's tabulated quadrupole moment Q of +547 mb (Stone, IAEA, INDC(NDS)-0833, 2021).", "At Au the isomer shift comes out as +3.18 mm/s.", "By Löwdin's projections in the DFT code, Au's d orbitals hold 9.82 electrons, and dxy + dx²−y² − (dxz + dyz)/2 − dz² is 0.00, with z along the axis of Vzz. These counts move charge from anions to cations, so they compare only between sites with like neighbours, and to about 0.03 electron. A positive imbalance makes Vzz more positive, but uneven p orbitals, which aren't counted, often outweigh it.", "The isomer shift is against a source in Pt, from the density at the nucleus by a straight line that is fitted to the measured shifts of 12 sites. It misses those by nearly a fifth of their range, so the shift isn't given as a value."]}, "run_times": {"this_property": ["r²SCAN single point with electric field gradients (7 atoms, 2,916 k-points): 97 s on 4 vCPUs (Intel Xeon).", "r²SCAN single point with electric field gradients on a coarser k-mesh as a check (7 atoms, 1,372 k-points): 24 s on 4 vCPUs (Intel Xeon).", "r²SCAN single point (7 atoms, 784 k-points): 31 s on 4 vCPUs (Intel Xeon).", "Together these used 10 vCPU-minutes."]}}